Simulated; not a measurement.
{"formula": "Rh2MnSn", "space_group": "Fm-3m", "property": "relaxed structure and ground state", "method": {"name": "r²SCAN", "program": "dft", "spin_orbit_shift_from": {"band gap": "r²SCAN+SOC", "formation energy": "r²SCAN+SOC"}, "in_general": "The crystal is relaxed with density functional theory in a plane-wave PAW code, using r²SCAN, a meta-GGA functional, with spin. DFT starts from a learned potential's guess (PET-MAD or PET-OMat) where that lies near the starting structure, and from the starting structure too where the guess goes far. A few collinear magnetic orders are tried wherever a moment survives, and the relaxation keeps the starting symmetry unless such an order lowers it. All this is at 0 K, for perfectly ordered crystals, without zero-point energy, spin–orbit coupling, a Hubbard U or long-range dispersion forces.", "caveats": ["Grey tin, the reference for Sn, really lies about 0.02 eV per atom below white tin, the metal (Mehl et al., arXiv:2010.07168), and r²SCAN makes that 0.13. So a metal's formation energy can be about 0.1 eV too high for each Sn atom, as our fit to measured intermetallics also finds, with a wide scatter. That changes its energy above competing phases only as far as elemental Sn is one of those competing phases.", "In our tests r²SCAN made most magnetic metals' net moments too large, a few by over half. A weak moment can be several times too large, and even a large one may not be real."]}, "notes": ["Grey tin, the reference for Sn, really lies about 0.02 eV per atom below white tin, the metal (Mehl et al., arXiv:2010.07168), and r²SCAN makes that 0.13. So a metal's formation energy can be about 0.1 eV too high for each Sn atom, as our fit to measured intermetallics also finds, with a wide scatter. That changes its energy above competing phases only as far as elemental Sn is one of those competing phases.", "In our tests r²SCAN made most magnetic metals' net moments too large, a few by over half. A weak moment can be several times too large, and even a large one may not be real."], "values": {"volume_Å3_per_atom": 15.28, "density_g_per_cm3": 10.31, "formation_energy_eV_per_atom": -0.597, "cohesive_energy_eV_per_atom": 4.94, "band_gap_eV": 0.0, "formation_energy_with_spin_orbit_eV_per_atom": -0.592, "band_gap_with_spin_orbit_eV": 0.0, "magnetic_order": "ferromagnetic", "net_spin_moment_μB_per_formula_unit": 5.03, "largest_atomic_spin_moment_μB": 4.01}, "structure": {"cell": {"a": 6.253}, "sites": [["Rh", "8c", 0.25, 0.25, 0.25], ["Mn", "4a", 0, 0, 0], ["Sn", "4b", 0.5, 0.5, 0.5]], "relaxed_in": "r²SCAN", "starting_structure": "a measured one from the Crystallography Open Database", "before_relaxation": {"space_group": "Fm-3m", "cell": {"a": 6.242}, "sites": [["Rh", "8c", 0.25, 0.25, 0.25], ["Mn", "4a", 0, 0, 0], ["Sn", "4b", 0.5, 0.5, 0.5]]}}, "measured": ["Measured at an unlisted temperature: a = 6.242 Å (Suits, Solid State Communications 18, 423, 1976; COD 1539535). The relaxed volume is 0.5% larger."], "notes_on_the_results": {"notes": ["Relaxed Rh₂MnSn: space group Fm-3m, 4 atoms in the primitive cell, 15.28 Å³ per atom, 10.31 g/cm³", "Neighbours: Rh has 4 Mn at 2.71 Å, 4 Sn at 2.71 Å and 6 Rh at 3.13 Å. Mn has 8 Rh at 2.71 Å and 6 Sn at 3.13 Å. Sn has 8 Rh at 2.71 Å and 6 Mn at 3.13 Å.", "Formation energy: −0.597 eV per atom, from fcc Rh (space group Fm-3m), antiferromagnetic δ-Mn (space group Im-3m, lower in r²SCAN than its usual form) and grey Sn (space group Fd-3m).", "Magnetism: ferromagnetic, with a net moment of 5.03 μB per formula unit (μ₀M = 0.959 T). The moments within atomic spheres, whose radii are about 0.4 of each atom's shortest bond and so grow with it, are Rh 0.52, Mn 4.01 μB.", "This is the lowest state found from six collinear starts. On the structure relaxed from parallel spins, rougher runs with fewer k-points give the states these energies in meV per Mn, by the share of Mn–Mn pairs that are opposed: parallel, 0; 1/4 at 4.42 Å and half at 6.25 Å, +87; half at 4.42 Å and all at 6.25 Å, +115; 2/3 at 4.42 Å and 1/3 at 6.25 Å, +115. With each relaxed and with the full k-points, the best other state of short period lies 132 meV per Mn higher. An order that turns over less often, as with two layers up and two down, or unevenly, as with one spin in four, lies closer to parallel spins, at +87 meV per Mn in the rougher runs, but isn't counted as the best other state. At least one more order whose period is longer than the shortest in its direction lies closer too, and isn't counted either. The list leaves out further states, from +121 up.", "Band gap (r²SCAN): none, so it is a metal. The density of states at the Fermi level, averaged over about 0.1 eV, is 0.29 per eV per atom. Its spin polarisation is 64%, in favour of the majority spin.", "In r²SCAN it is a metal with spin–orbit coupling and without it. The coupling raises the density of states at the Fermi level by 0.01 per eV per atom, to 0.30.", "Spin moments in μB with the coupling (and without it, on the same k-mesh), started from the ground state's own along c: Rh 0.51 (0.52), Mn 4.01 (4.01), net 5.02 (5.03) per formula unit. Orbital moments aren't counted.", "In r²SCAN the coupling raises the formation energy by 0.005 eV per atom, to −0.592."]}, "run_times": {"this_calculation": ["r²SCAN single point, 6 runs (spin-polarised): from 5 s (4 atoms, 5×5×5 k-mesh) to 28 s (16 atoms, 128 k-points, light settings) on 4 vCPUs (Intel Xeon), summing to 82 s.", "r²SCAN single point (8 atoms, 864 k-points, spin-polarised): 7 s on 16 vCPUs (AMD EPYC).", "r²SCAN relaxation, 2 runs (4 atoms, spin-polarised, 4 steps): 7 s (9×9×9 k-mesh) and 16 s (15×15×15 k-mesh) on 4 vCPUs (Intel Xeon 6975P-C).", "r²SCAN relaxation (8 atoms, 338 k-points, spin-polarised, 5 steps): 7 s on 16 vCPUs (AMD EPYC).", "r²SCAN single point (4 atoms, 8×8×8 k-mesh, spin-polarised, light settings): 10 s on 4 vCPUs (Intel Xeon).", "r²SCAN single point with band energies (4 atoms, 15×15×15 k-mesh, bands at 132 k-points, spin-polarised): 12 s on 4 vCPUs (Intel Xeon 6975P-C).", "r²SCAN single point with density of states (4 atoms, 13×13×13 k-mesh, spin-polarised): 8 s on 4 vCPUs (Intel Xeon 6975P-C).", "r²SCAN+SOC single point with density of states (4 atoms, 13×13×13 k-mesh): 3.9 min on 4 vCPUs (Intel Xeon).", "Together these used 28 vCPU-minutes."]}}